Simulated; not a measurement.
{"formula": "WN2", "space_group": "Fd-3m", "property": "point defect", "of": {"defect": "P on N's site"}, "method": {"name": "r²SCAN supercell at one k-point, searched from several starting structures in PBEsol, corrected for its size, and set against HSE06's band edges", "program": "VASP 6.6.1, with our DFT code for the band edges and the permittivity, and pydefect 0.10.1 for the correction"}, "notes": ["The band edges are HSE06's, by our DFT code, 1.4 eV apart. Aligned by the mean electrostatic potential, HSE06's valence-band top lies 0.37 eV below r²SCAN's, and its conduction-band bottom 0.14 eV above r²SCAN's, whose gap is 0.87 eV with the supercell's settings. These values leave out spin–orbit coupling, which narrows the ground state's gap by 0.05 eV. Unless it is said below, a deep level stays put while those edges move, so its depth changes by that edge's shift.", "An electron that might trap itself beside it wasn't sought. Only the nearest neighbours are listed, so longer bonds may be left out."], "caution": "Some of these results are doubtful; see the notes after them.", "values": {"stable_charges": null, "transition_levels": null, "formation_energy_with_fermi_level_at_valence_band_top_eV": null, "formation_energy_with_fermi_level_in_mid_gap_eV": null}, "structure": {"origin_choice": 2, "cell": {"a": 8.504}, "sites": [["W", "8a", 0.125, 0.125, 0.125], ["N", "16c", 0, 0, 0]], "relaxed_in": "r²SCAN", "starting_structure": "a calculated one from the Materials Project"}, "ground_state": {"method": "r²SCAN", "program": "our DFT code", "energy_above_hull_meV_per_atom": 166, "magnetic_order": "none"}, "notes_on_the_results": {"notes": ["Charges from +4 to −2 were calculated, in a supercell of 48 atoms whose images lie 12.0 Å apart. There, at one mean-value k-point, away from Γ, VASP relaxed 20 defect structures with PBEsol, and then, with r²SCAN, the best at each charge that the defect held. A relaxation stops, often at its first step in the second functional, once it is predicted to gain under 4 meV more in the first or 8 meV in the second, and that gain is counted. One that runs out of steps may have up to 50 meV left. The size correction (after Kumagai and Oba) uses a static permittivity of 24.", "The defect's levels aren't settled, since at a charge of +4 the whole cell rearranged. Started from the same rearrangement, the perfect supercell gains nothing that matters in PBEsol, so the rearrangement is the defect's own, and reaches too far for this cell.", "The study goes on without counting those runs of the defect, so none of the numbers below is settled. That leaves no calculated state at a charge of +4, though one there may be stable. It may lie far lower, so any formation energy below may be far too high, and any charge beyond those that were calculated is a guess. As the Fermi level rises through the gap, the defect's charge goes from +3 to +1, then 0. (+3/+1) lies 0.42 eV above the valence-band top and 0.96 eV below the conduction-band bottom. It takes more than one electron at once (negative U), and there the charge +2 lies 0.75 eV higher. (+1/0) lies 0.64 eV above the valence-band top and 0.73 eV below the conduction-band bottom.", "At a charge of 0, it has 2 W at 2.30 Å, where N had 2 W at 1.84 Å, and lies 1.4 Å off the site, and 2 N atoms have moved 0.6 to 0.7 Å off their sites. At a charge of +1, with one unpaired electron and 44% of the atoms' spin on one P, it has 2 W at 2.39 Å, where N had 2 W at 1.84 Å, and lies 1.5 Å off the site. At a charge of +3, with one unpaired electron and 43% of the atoms' spin on one P, it has 1 N at 1.65 Å, where N had 2 W at 1.84 Å (of which 2 W are now 2.39 to 2.79 Å away), and lies 0.9 Å off the site, and one W atom has moved 1.4 Å away from the defect's site.", "Formation energy, not settled: 2.81 eV with the Fermi level in mid-gap (1.33 eV at the valence-band top and 2.81 eV at the conduction-band bottom), with chemical potentials, counted from the elements at 0 K, of −1.12 eV for P and 0.00 eV for N, in equilibrium with solid P₃N₅ from the Materials Project. By these energies the crystal can't form from N₂ at 1000 K and 1 bar (−1.03 eV for N), so, of the growths that its competing phases allow, the one that needs the least of that gas is taken, whether or not it is the best. These energies put the crystal 163 meV per atom above its competing phases of other formulas, so it is taken as level with them, which narrows the chemical potentials' range or fixes them.", "At a charge of +1 the defect can capture an electron from the conduction-band bottom, which frees 0.73 eV. Its luminescence isn't settled, since its levels aren't, so these numbers are only for information. The atoms then move, by 6.4 amu^½ Å in mass-weighted distance, and give 0.44 eV to phonons, so the emission peaks at 0.29 eV. Of that relaxation, 0.13 eV is the correction for the cell's size, mostly for the ions' polarisation beyond it. The motion and its forces are only those within the cell. By the forces that set off that motion, the phonons' mean energy is 69 meV, and so the Huang–Rhys factor is 6.4. That makes the band 0.41 eV wide at half its height in the cold, and 0.44 eV at 300 K. The two states' parabolas cross 0.05 eV up, which is the classical barrier to capture without light. Any error in HSE06's gap passes into these energies.", "At a charge of +4 at least one starting structure didn't settle, or rearranged the whole cell, and is left out.", "These further numbers aren't settled. A state at a charge of +4 isn't counted, since the whole cell rearranged. If it is counted, then by r²SCAN's own states, at +4, +3, +2, +1 and 0, (+4/+3) lies 0.12 eV above the valence-band top.", "The remaining notes are on the crystal's structure and ground state.", "The crystal's relaxation moved far from the starting structure.", "The crystal's relaxation began in space group I-42d with 6 atoms in the primitive cell, and ended within 0.03 Å of the higher symmetry of space group Fd-3m.", "Another structure of this formula, one from the Materials Project in space group P6_3/mmc, lies 59 meV per atom below the crystal.", "At its size, the gap in r²SCAN is typically 20 to 40% too narrow, by our tests, and can be under half the real one."], "on_the_method": {"known_error": "This sort of defect wasn't checked systematically, but donors' levels deeper than 0.1 eV were 0.4 eV from measured ones on average, and anion vacancies' 0.6 eV; formation energies were 0.5 eV off for Schottky and Frenkel pairs, nearly all in halides, and a like calculation of neutral oxygen vacancies was 0.8 eV off."}}, "run_times": {"this_property": ["Our DFT code, r²SCAN single point (6 atoms, 6×6×6 k-mesh): 8 s on 4 vCPUs (AMD EPYC).", "Our DFT code, HSE06 single point with band energies (6 atoms, 5×5×5 k-mesh, bands at 1 k-point): 33 s on 16 vCPUs (AMD EPYC).", "Our DFT code, HSE06 single point (6 atoms, 5×5×5 k-mesh): 28 s on 16 vCPUs (AMD EPYC).", "Our DFT code, r²SCAN single point with band energies (6 atoms, 5×5×5 k-mesh, bands at 4 k-points): 5 s on 4 vCPUs (AMD EPYC).", "Our DFT code, r²SCAN DFPT Γ-point phonons, permittivity and Born charges with their ground state (6 atoms, 5×5×5 k-mesh, 8×8×8 k-mesh for the density and further k-points of its own for the field's response): 36 s on 16 vCPUs (AMD EPYC).", "pydefect, finite-size charge corrections, 23 runs: 2 to 3 s each on 4 vCPUs, summing to 57 s.", "Its runs, timed or not, include those on the perfect crystal, and any on an element, but not those behind its hull of competing phases."]}}